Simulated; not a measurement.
{"formula": "TiTa3N4", "space_group": "Pm-3m", "property": "relaxed structure and formation energy", "method": {"name": "r²SCAN", "program": "dft", "known_error": "On compounds other than oxides and halides in our tests, it missed measured formation enthalpies by 0.06 eV per atom and volumes by 1.6% on average. Its competing phases and elements may have used one too. Put on one zero, their energies agreed within 0.13 meV per atom in nine of ten, but about one magnetic run in fifty ended in another state."}, "notes": ["A learned potential took the relaxation's first steps, and DFT finished it. No distortion of lower symmetry was looked for, except any that an order of spins or orbitals brings, so the crystal may be unstable against one.", "The values with spin–orbit coupling rest on a further run, with no atom moved. All the others leave it out.", "The hull is built from a list of measured and predicted phases of these elements, in the same method. Most of those were relaxed by a learned potential and then loosely by DFT, which in a few left the potential's cell as it was.", "In our tests the cohesive energies of 22 transition metals missed by 0.4 eV per atom on average, and a compound carries its elements' errors in proportion.", "The states at the Fermi level are averaged over about 0.1 eV.", "A label such as N1 counts that element's sites, in the structure's order.", "The formation energy is relative to ω-Ti (lower in r²SCAN than its usual form), bcc Ta and N₂ molecules.", "Our list of phases has no other structure of this formula, so none was compared."], "structure": {"cell": {"a": 4.361}, "sites": [["Ti", "1a", 0, 0, 0], ["Ta", "3c", 0, 0.5, 0.5], ["N", "1b", 0.5, 0.5, 0.5], ["N", "3d", 0.5, 0, 0]], "relaxed_in": "r²SCAN", "before_relaxation": {"source": "an ordered model of a disordered alloy, made by putting other elements into a structure from the Materials Project or the Crystallography Open Database and relaxing it with the learned potential PET-OMat", "space_group": "Pm-3m", "cell": {"a": 4.385}, "sites": [["Ti", "1a", 0, 0, 0], ["Ta", "3c", 0, 0.5, 0.5], ["N", "1b", 0.5, 0.5, 0.5], ["N", "3d", 0.5, 0, 0]]}}, "values": {"formation_energy_eV_per_atom": -1.24, "energy_above_hull_meV_per_atom": 265, "cohesive_energy_eV_per_atom": 7.2, "band_gap_eV": 0.0, "states_at_fermi_level_per_eV_per_atom": 0.42, "unenhanced_sommerfeld_coefficient_mJ_per_K2_per_mol_of_atoms": 0.98, "density_g_per_cm3": 12.95, "volume_Å3_per_atom": 10.37, "magnetic_order": "none", "formation_energy_with_spin_orbit_eV_per_atom": -1.232, "band_gap_with_spin_orbit_eV": 0.0, "states_at_fermi_level_with_spin_orbit_per_eV_per_atom": 0.42, "dimensions_of_bonding": 3, "is_polar": false, "nearest_neighbours_Å": {"Ta–N": 2.18, "Ti–N": 2.18}, "neighbours": {"Ti": "6 N at 2.18 Å and 12 Ta at 3.08 Å [TiN₆ octahedron]", "Ta": "6 N at 2.18 Å, 4 Ti at 3.08 Å and 8 Ta at 3.08 Å [TaN₆ octahedron]", "N1": "6 Ta at 2.18 Å", "N2": "2 Ti at 2.18 Å and 4 Ta at 2.18 Å"}, "lowest_mixture_of_other_formulas": [{"formula": "TaN", "space_group": "P-62m", "share_of_atoms": 0.75, "formation_energy_eV_per_atom": -1.359, "structure_is_from": "the Materials Project"}, {"formula": "TiN", "space_group": "Fm-3m", "share_of_atoms": 0.25, "formation_energy_eV_per_atom": -1.943, "structure_is_from": "the Materials Project"}], "energy_above_that_mixture_meV_per_atom": 265}, "notes_on_the_results": {"notes": ["No lower state came from starting with parallel or opposed spins. The first, coarse run had moments, which died in the relaxation."]}, "run_times": {"relaxation_and_ground_state": ["The learned potential PET-MAD, first guess at the structure, which DFT may not use (8 atoms): 11 s on 4 vCPUs (AMD EPYC).", "r²SCAN single point, 10 runs: from 4 s (8 atoms, 500 k-points, spin-polarised, light settings) to 21 s (16 atoms, 250 k-points, spin-polarised, light settings) on 4 vCPUs (AMD EPYC), summing to 92 s.", "r²SCAN relaxation, 2 runs (8 atoms, 500 k-points, spin-polarised, 4 steps): 12 to 13 s each on 4 vCPUs (AMD EPYC).", "r²SCAN single point with band energies (8 atoms, 9×9×9 k-mesh, bands at 118 k-points): 6 s on 4 vCPUs (AMD EPYC).", "r²SCAN single point with density of states (8 atoms, 256 k-points, 2,048-point k-mesh for the density of states): 4 s on 4 vCPUs (AMD EPYC).", "r²SCAN+SOC single point with density of states (8 atoms, 256 k-points, 2,048-point k-mesh for the density of states): 4 s on 16 vCPUs (AMD EPYC).", "Together these used 10 vCPU-minutes."]}}